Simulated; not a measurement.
{"formula": "Sc2MnSi2", "space_group": "P4/mbm", "property": "Bader charges", "method": {"name": "r²SCAN, with Bader's analysis of the density", "program": "our DFT code", "known_error": "In our tests on over 100 crystals, our DFT code's and VASP's mean charges of an element differed by 0.01 e in the median, and by about 0.3 e at most, in perchlorates, where our DFT code's match a calculation with all the electrons."}, "notes": ["A Bader charge is not an oxidation state: in a salt it's usually smaller, and in an alloy it also counts how the atoms share the space.", "Our own script averages the atoms' charges, and gives any maximum of the density on a bond between two like atoms of a non-metal or metalloid to those atoms.", "Electrons between the atoms, as in an electride, count as an atom's unless the density has a maximum there.", "The remaining notes are on the crystal's structure and ground state.", "r²SCAN can give a metal moments that are too large, or that the real one lacks, and can choose the wrong order."], "caution": "The crystal's structure or ground state is in some doubt; see the notes after the results.", "structure": {"cell": {"a": 6.504, "c": 4.058}, "sites": [["Sc", "4g", 0.1718, 0.6718, 0], ["Mn", "2b", 0, 0, 0.5], ["Si", "4h", 0.3678, 0.8678, 0.5]], "relaxed_in": "r²SCAN", "starting_structure": "a calculated one from the Alexandria database"}, "values": {"mean_charges_e": {"Sc": 1.49, "Mn": -0.06, "Si": -1.46}, "mean_basin_volumes_Å3": {"Sc": 11.4, "Mn": 17.9, "Si": 22.6}}, "ground_state": {"method": "r²SCAN", "program": "our DFT code", "energy_above_hull_meV_per_atom": 21, "magnetic_order": "antiferromagnetic"}, "notes_on_the_results": {"notes": ["The remaining notes are on the crystal's structure and ground state.", "Another structure of this formula, one built by analogy with a form of Sc₂FeSi₂, in space group C2/m, lies 20 meV per atom below the crystal."]}, "run_times": {"this_property": ["Our DFT code, r²SCAN single point with Bader charges (10 atoms, 504 k-points, spin-polarised): 21 s on 16 vCPUs (Intel Xeon)."]}}